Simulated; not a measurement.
{"formula": "La2FeRu2", "space_group": "Immm", "property": "magnetocrystalline anisotropy and orbital moments", "method": {"name": "r²SCAN with spin–orbit coupling, in the projected form, by second variation, summed by tetrahedra", "program": "dft", "known_error": "On 20 ferromagnetic metals in our tests, given their measured structures and orders, it had the measured easy direction for 16 and the anisotropy constant within a factor of two for 10, but another order can reverse its sign. r²SCAN has no unique form for spins that can tilt. On 60 random magnets with small cells, in the DFT code but with smearing, older PAW data and coarser k-meshes, the spin–orbit part in its multicollinear form, which we trust less, differed from the projected form's by a median of 21%, and had the other sign for 6. In the projected form, second variation came within 10% of self-consistent runs for 56 of the 58 of those that had both."}, "notes": ["These values belong to the calculated collinear order, which may well not be the real one, and another order would have others.", "The anisotropy is for 0 K, and includes the dipolar energy. We haven't tested the orbital moments against measurements.", "The remaining notes are on the crystal's structure and ground state.", "r²SCAN puts the magnetic metals Cr, Fe and Co too low in energy beside many of their compounds, so one that has been made can seem unstable, most of all where that element is among its competing phases.", "r²SCAN can give a metal moments that are too large, or that the real one lacks, and can choose the wrong order."], "caution": "Some of these results are doubtful; see the notes after them.", "structure": {"cell": {"a": 4.029, "b": 6.022, "c": 8.727}, "sites": [["La", "4i", 0, 0, 0.2973], ["Fe", "2b", 0, 0.5, 0.5], ["Ru", "4g", 0, 0.2502, 0]], "relaxed_in": "r²SCAN", "starting_structure": "a calculated one from the Alexandria database"}, "values": {"anisotropy_constant_MJ_per_m3": 0.011, "anisotropy_energy_meV_per_magnetic_atom": 0.007, "hard_axis": "a", "direction_is_clear_of_the_k_point_error": false, "orbital_moments_μB": {"spins along c": {"La": -0.005, "Fe": 0.055}, "spins along b": {"La": -0.004, "Fe": 0.057}}}, "ground_state": {"method": "r²SCAN", "program": "dft", "energy_above_hull_meV_per_atom": 61, "magnetic_order": "antiferromagnetic"}, "notes_on_the_results": {"notes": ["In the calculated order, spins are opposed in all of the Fe–Fe pairs at 4.03 Å and in half at 5.67 Å. The real crystal's pattern can be another.", "Spin–orbit coupling is added to the collinear state by second variation. In r²SCAN the spin moments within atomic spheres are La ±0.08, Fe ±2.98 μB.", "The easiest direction comes out as c. Spins along b cost 0.0070 meV per magnetic atom more, and along a, the hardest, 0.3652. The barrier between the first two is K = 0.011 MJ/m³, to within about 0.041 from the k-points and how they are summed. K is too near its error, so which direction is easier isn't settled. The order has less symmetry than the crystal, and this is for the domain whose spins are reversed by the shortest step along [1 1 −1] and kept by that along [111].", "In meV per magnetic atom, the energy along b less that along c is made of +0.049 from spin–orbit coupling in second variation with smearing, −0.054 from removing the smearing and +0.012 from the dipolar fields between the atoms (without a sample's shape). Half the change in each element's spin–orbit energy is La −0.083, Fe −0.087, Ru +0.216. That splits what two elements cause together equally between them, and would add up to the first part if second order were exact. The shares leave out what removing the smearing adds, so they are at best a rough guide to which element causes the anisotropy.", "Orbital moments are means over a site's atoms, projected on orthogonalised (Löwdin) atomic orbitals, in second variation, and positive where parallel to the atom's spin.", "The elements' parts nearly cancel, so second variation may be far off a self-consistent result.", "The dipolar part is summed over the spin density of the run without spin–orbit coupling. It leaves out each atom's field on itself, taking an atom to be all the points that lie nearest to it. With touching spheres as the atoms, it would be +0.0123 meV per magnetic atom, in place of +0.0119.", "In its projected form, r²SCAN sees the spin density only along the direction that is being tested, so a tilt of the spins away from that direction has no exchange field.", "The finest k-mesh has 1,568 points. The directions' energies are summed on it by tetrahedra, which have no smearing but converge more slowly with the k-mesh. The density, the spin and orbital moments and the elements' shares have a Gaussian smearing of 0.1 eV. The PAW data and the cutoff, of 561 eV, are the defaults of the DFT code.", "The remaining notes are on the crystal's structure and ground state.", "A non-collinear magnetic order, of which none was calculated, is likely to be lower.", "In its magnetic order, a distortion strains the crystal by up to 1.3% and shifts atoms by up to 0.04 Å, which is averaged out in the structure that is given."]}, "run_times": {"this_property": ["r²SCAN single point (10 atoms, 196 k-points, spin-polarised): 26 s on 8 vCPUs (Intel Xeon).", "NumPy and SciPy, dipolar sum over the spin density: 4 s on 8 vCPUs (Intel Xeon).", "r²SCAN single point with force-theorem magnetic anisotropy, continued from the converged state (10 atoms, 196 k-points, 1,568-point k-mesh for the non-self-consistent bands, spin-polarised): 4.5 min on 8 vCPUs (Intel Xeon).", "Together these used 40 vCPU-minutes."]}}